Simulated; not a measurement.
{"formula": "ZnGaSnSb3", "space_group": "Imm2", "property": "lattice thermal conductivity", "of": {"temperature_K": 300}, "method": {"name": "the phonons' Boltzmann equation with three-phonon, four-phonon and isotope scattering but none by electrons, and wave-like tunnelling between branches, on forces from r²SCAN+rVV10", "program": "The DFT code, phono3py 4.13 and FourPhonon 1.3, with our own scripts for the force constants", "known_error": "In our test of r²SCAN near 300 K on 44 crystals that are bonded in three dimensions, it lay typically 13% above single crystals' measured values and 50% above polycrystals', and one in ten was off by a factor of 2. None of those was a metal or a magnet, or held hydrogen."}, "notes": ["The crystal is taken as perfectly ordered, and any mixing of its elements on one kind of site, as in a solid solution, would usually lower the conductivity, and greatly if their masses differ widely.", "The conductivity is a mean over directions, for the perfect lattice as it is at 0 K, whether or not that survives to this temperature.", "The force constants were fitted to the forces in 244 randomly displaced supercells, without the long-range forces of Born charges, which need a gap.", "The strongest bonds set the cubic forces' share, which says little of a loosely held atom.", "The carriers' medians are weighted by the heat that each mode carries, and that of the free path needn't be the product of the other two. These medians follow whichever modes still carry the heat, so more scattering can raise them.", "Branches are counted from the lowest at each wavevector.", "The phonons' mesh has 1,734 wavevectors, and a listed mode's share of the heat is that of all its equivalent wavevectors together. The modes nearest Γ also stand for the longer waves that the mesh misses, so their shares, and those of the lowest frequencies, depend on the mesh. The four-phonon rates are sampled at random, so the lifetime and share of a mode that is scattered mostly that way can be far off.", "Tunnelling between branches is in the conductivity, and is left out of the shares of the heat and of the medians.", "The grains' walls are taken to scatter every phonon. The values by axis within one grain have the bulk crystal's tunnelling.", "An element's sites are numbered in the order in which the structure lists them.", "The heat capacity and the diffusivity too are the vibrations' alone.", "The supercells' electrons are smeared by 0.2 eV, which weakens any anomaly that comes from the Fermi surface.", "Wavevectors q are in the reciprocal axes of the conventional cell.", "The values leave out spin–orbit coupling."], "caution": "The crystal's structure or ground state is in some doubt; see the notes after the results.", "structure": {"cell": {"a": 4.409, "b": 4.43, "c": 18.604}, "sites": [["Zn", "2a", 0, 0, 0], ["Ga", "2a", 0, 0, 0.3469], ["Sn", "2a", 0, 0, 0.6698], ["Sb", "2b", 0, 0.5, 0.265], ["Sb", "2b", 0, 0.5, 0.5769], ["Sb", "2b", 0, 0.5, 0.9253]], "relaxed_in": "r²SCAN+rVV10", "starting_structure": "a calculated one, made by putting other elements into a structure from the Materials Project or the Crystallography Open Database and relaxing it with the learned potential PET-OMat"}, "values": {"conductivity_W_per_m_K": 12, "conductivity_by_axis_W_per_m_K": {"a": 14, "b": 14, "c": 8.9}, "isotopically_pure_conductivity_W_per_m_K": 13, "conductivity_in_100_nm_grains_W_per_m_K": 5.4, "conductivity_by_axis_within_one_100_nm_grain_W_per_m_K": {"a": 6.5, "b": 6.3, "c": 3.5}, "frequency_below_which_heat_is_carried_in_100_nm_grains_cm-1": {"50%": 50, "90%": 102}, "percent_of_heat_by_the_lowest_three_branches_in_100_nm_grains": 48, "lattice_thermal_diffusivity_mm2_per_s": 9.5, "isochoric_heat_capacity_MJ_per_m3_K": 1.31, "heat_carriers": {"median_free_path_nm": 150, "median_speed_km_per_s": 2.0, "median_lifetime_ps": 76, "percent_of_heat_capacity_that_carries_half_the_heat": 1.4}, "frequency_below_which_heat_is_carried_cm-1": {"50%": 37, "90%": 74}, "percent_of_heat_by_frequency_cm-1": {"0 to 20": 18, "20 to 30": 22, "30 to 40": 14, "40 to 50": 17, "50 to 60": 11, "60 to 70": 4, "70 to 80": 3, "80 to 90": 3, "90 to 100": 2, "over 100": 5}, "percent_of_heat_by_branch": {"1": 23, "2": 22, "3": 24, "4": 8, "5": 6, "6": 3, "7 to 18": 13}, "modes_that_carry_the_most_heat": [{"branch": 3, "at": "q = (1/17, 1/17, 0)", "equivalent_wavevectors": 4, "frequency_cm-1": 24, "speed_km_per_s": 3.7, "lifetime_ps": 360, "percent_of_heat": 3.0}, {"branch": 3, "at": "q = (1/17, 0, 0)", "equivalent_wavevectors": 2, "frequency_cm-1": 18, "speed_km_per_s": 3.9, "lifetime_ps": 470, "percent_of_heat": 2.5}, {"branch": 3, "at": "q = (0, 1/17, 0)", "equivalent_wavevectors": 2, "frequency_cm-1": 18, "speed_km_per_s": 3.9, "lifetime_ps": 400, "percent_of_heat": 2.1}, {"branch": 3, "at": "q = (0, 0, 1/3)", "equivalent_wavevectors": 2, "frequency_cm-1": 22, "speed_km_per_s": 3.6, "lifetime_ps": 240, "percent_of_heat": 1.6}, {"branch": 3, "at": "q = (1/17, 0, 1/3)", "equivalent_wavevectors": 4, "frequency_cm-1": 30, "speed_km_per_s": 4.0, "lifetime_ps": 130, "percent_of_heat": 1.6}, {"branch": 3, "at": "q = (1/17, 1/17, 1/3)", "equivalent_wavevectors": 8, "frequency_cm-1": 34, "speed_km_per_s": 3.6, "lifetime_ps": 87, "percent_of_heat": 1.5}, {"branch": 2, "at": "q = (1/17, 1/17, 1/3)", "equivalent_wavevectors": 8, "frequency_cm-1": 20, "speed_km_per_s": 2.3, "lifetime_ps": 210, "percent_of_heat": 1.4}, {"branch": 1, "at": "q = (1/17, 1/17, 0)", "equivalent_wavevectors": 4, "frequency_cm-1": 14, "speed_km_per_s": 2.2, "lifetime_ps": 430, "percent_of_heat": 1.3}], "heat_capacity_weighted_anharmonic_linewidth_percent_of_frequency": 0.75, "cubic_forces_at_classical_thermal_displacements_percent_of_harmonic": 19, "four_phonon_percent_of_heat_carrying_phonons_scattering": 16, "tunnelling_percent_of_conductivity": 1}, "ground_state": {"method": "r²SCAN+rVV10", "program": "dft", "energy_above_hull_meV_per_atom": 32, "magnetic_order": "none"}, "notes_on_the_results": {"notes": ["In r²SCAN+rVV10 the crystal has no gap, or one of under 0.1 eV. Heat that electrons carry, which is most of a good metal's, is left out, and so is their scattering of phonons. In our test, InAs, InSb and black phosphorus, whose calculated gaps are under 0.1 eV, came within 13% of their measured conductivities. Cu, TiC and θ-TaN came within 15% of the lattice's part in published calculations that have that scattering, but W was 4 times as high. Al was about 2 to 3.5 times as high as published even without it. TiN, HfN, TaC and NbC, which were checked for their high values, were 4 to 9 times as high as published lattice parts.", "The conductivity would be 22% higher without four-phonon scattering, and 1% lower in the relaxation-time approximation.", "Our own correction for the longest sound waves, which phono3py's mesh samples poorly, gives 10% of the conductivity.", "By the fitted force constants, the lowest optical mode at Γ is 40 cm⁻¹, moving the atoms mostly along a, with 56% of its kinetic energy on Sb (37% on Sb2 and 19% on Sb1), 25% on Zn and 19% on Sn; and the lowest mode of the waves that double the cell, at the zone-boundary point q = (0, 0, 1), is 34 cm⁻¹, moving the atoms mostly along a, with 58% of its kinetic energy on Sb (27% on Sb2 and 16% on Sb1), 20% on Zn and 13% on Sn. Under 40 cm⁻¹ the fit can be off by tens of cm⁻¹, and can hide a weak instability.", "A separate calculation of its harmonic spectrum, by frozen waves, found no imaginary mode at its own wavevectors.", "The remaining notes are on the crystal's structure and ground state.", "The ground state's bands, in r²SCAN+rVV10, touch or overlap only slightly, and that functional can close a real gap."]}, "run_times": {"this_property": ["Drawing of randomly displaced supercells: 1 s on 4 vCPUs (AMD EPYC).", "r²SCAN+rVV10 single point, 248 runs: from 11 s (18 atoms, 36 k-points) to 61 s (30 atoms, 36 k-points) on 16 vCPUs (AMD EPYC), summing to 92 min.", "phono3py and FourPhonon, phonon Boltzmann transport with three-phonon scattering and randomly sampled four-phonon processes, after a fit of force constants to given forces (6 atoms, 1,734 three-phonon q-points): 3.9 min on 16 vCPUs (AMD EPYC).", "Together these used 26 vCPU-hours."]}}